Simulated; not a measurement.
{"formula": "Na6OCl4", "space_group": "R-3c", "property": "orbital make-up of the electronic states", "method": {"name": "r²SCAN, with Löwdin's projections of the states", "program": "our DFT code", "known_error": "In our tests on 61 crystals, our DFT code and VASP agreed within 0.05 eV on a centre and 1 point on a share nine times in ten, but another choice of orbitals often changes a share by 10 to 60% of itself, and typically moves a centre by 0.1 eV, or by 0.3 for an early metal's d and 0.7 for a metal's p."}, "notes": ["Our DFT code projects the states on free atoms' orbitals, made orthogonal by Löwdin's method, and our own script averages over energy, so counts and shares are approximate.", "A shell's centre is the mean energy of the middle 80% of its filled states, over all its element's atoms, and its marks are the means around their 10% and 90% points. Its count includes its share of the bonds, so a formally empty shell has one too.", "What a shell has below the lowest energy that is counted, as in the 2s bands of N, O and F, is left out, so its count can be short.", "Energies are from the valence-band top, and states are counted down to −12 eV. A shell may have gaps between its marks, so its centre is a mean and needn't be a level. Weight in a distant band can pull a mark far out, and the centre too.", "The shares of the highest filled and the lowest empty state are means over any states that are degenerate with them. Those within 0.3 eV can differ, since a flatter band nearby can outweigh that state.", "The remaining notes are on the crystal's structure and ground state.", "The gap in r²SCAN is typically 20 to 30% too narrow, by our tests."], "caution": "Some of these results are doubtful; see the notes after them.", "values": {"filled_shells": {"O 2p": {"electrons_per_atom": 5.5, "centre_eV": -0.34, "lower_mark_eV": -0.4, "upper_mark_eV": -0.1}, "Cl 3p": {"electrons_per_atom": 5.8, "centre_eV": -3.78, "lower_mark_eV": -4.4, "upper_mark_eV": -3.2}}, "shares_within_0.3_eV_of_the_valence_band_top_percent": {"O 2p": 89, "Cl 3p": 5, "the rest": 6}, "shares_within_0.3_eV_of_the_conduction_band_bottom_percent": {"Cl 3p": 2, "O 2p": 1, "the rest": 97}, "shares_of_the_highest_filled_state_percent": {"O 2p": 89, "Cl 3p": 7, "the rest": 4}, "shares_of_the_lowest_empty_state_percent": {"the rest": 100}}, "structure": {"cell": {"a": 10.851, "c": 13.409}, "sites": [["Na", "36f", 0.0262, 0.1776, 0.4021], ["O", "6b", 0, 0, 0], ["Cl", "6a", 0, 0, 0.25], ["Cl", "18e", 0.3544, 0, 0.25]], "relaxed_in": "r²SCAN", "starting_structure": "a calculated one from the Alexandria database"}, "ground_state": {"method": "r²SCAN", "program": "our DFT code", "energy_above_hull_meV_per_atom": 44, "magnetic_order": "none"}, "notes_on_the_results": {"notes": ["The rest of the states lies in shells that aren't named, such as most elements' outer s, or in no orbital, as between the atoms. At the conduction-band bottom it is so large that the named shells are a poor description. Most metals' empty p shells aren't projected on, so their neighbours' counts and shares take in part of that weight."]}, "run_times": {"this_property": ["Our DFT code, r²SCAN single point with density of states (22 atoms, 4×4×4 k-mesh, 8×8×8 k-mesh for the density of states): 28 s on 16 vCPUs (Intel Xeon)."]}}